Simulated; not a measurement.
{"what": "The least recoil energy that knocks MoF off a surface, as in sputtering and in the ion step of plasma atomic layer etching", "surface": "bare Mo(110), then modified (added F: 3 in the cell, or 3.6 per nm²)", "kick": "It's given to the group MoF, led by its Mo, with ligands that it shared with its neighbours, along the outward normal. All its atoms get the same velocity, whereas a real collision usually hits one. Of a recoil of the Mo alone, only 83% would be the motion of the group as a whole, so its threshold could be quite different.", "series": "Other records change the material, its ending, the modifier, its coverage, the kicked atoms or the angle.", "method": "Born–Oppenheimer molecular dynamics in plane-wave PAW DFT, with r²SCAN in VASP, a cutoff of 400 eV and no dipole correction. It has a shifted 2×2 mesh, Gaussian smearing of 0.2 eV, whose free energy it follows, and the PAW files F and Mo.", "search": "The kicked atoms are given one common velocity, and the rest start still, at 0 K. Velocity Verlet moves them on VASP's forces, with no thermostat and a time step that keeps each move under about 0.1 Å. As bonds stretch, the electrons are solved again from spin-polarised starts, and a lower state is taken. A trial near the threshold then goes back to about where that state became the lower. The energy that it still gains is added to the outward motion of the kicked atoms and their ligands. A trial ends once the leading atom has turned back, or has come clear, with whatever it carries, by 2.5 Å more than the covalent radii's sum and at least 4 Å, or by 0.8 Å less once it's over the whole slab and pulled by under 0.2 eV/Å. One that does neither in 1.6 ps or 700 steps, or that nears the slab's next image, counts as not leaving. One that is clear counts as leaving if it has energy to spare. That is its kinetic energy along the normal, less the binding that remains and the numerical drift of the total energy, of which a hot molecule, or one with atoms that weren't kicked, is charged only its rise's share. The binding comes from the slab and the fragment calculated apart, each neutral and as it stands. Kicks are tried until one that takes it off and one that doesn't lie within 6%. That assumes that a stronger kick never does less, which can fail where the atom runs into others or can take them with it. Where that seemed likely, a weaker kick was tried too.", "limits": "This is one site and one direction, and counts only the first flight. What leaves is taken to be neutral, and the electrons stay in their lowest state that was found. Their total spin is free to change, which a real flight may be too quick for, and would then cost more. There are no vibrations, which would spread the threshold, and no spin–orbit coupling, which would lower it for a heavy open-shell atom. It isn't the ion energy at which sputtering begins, since an ion passes on only part of its energy, and that has to be turned outwards.", "check_against_measurements": "Three thresholds in r²SCAN were checked against electron-beam damage. A threshold's largest part is the energy to free an atom, which was checked by 24 elements' cohesive energies, without zero-point or spin–orbit terms. In r²SCAN those are a mean of 0.36 eV (6%) off, and the differences between elements 0.51 eV (25%), of which 94% have the right sign. The three thresholds meet the marks that were set beforehand, but those differences miss theirs, of 20%, so a comparison between elemental solids is rough. Mo's own cohesive energy is 5.70 eV, 16.5% under the measured one (Kittel, 2005). Its bonds to other elements weren't checked.", "slab": "Mo₆₀F₃, over 84 Å². The slab was cut from the bulk crystal, with 5 atomic layers. The lowest 2 are held at the bulk's places. The modified layer is the lowest, in r²SCAN+rVV10 in our DFT code, of those that learned potentials proposed after 7,072 trial structures. A plasma leaves a layer that is less ordered, and often thicker. Its lattice is r²SCAN+rVV10's, from our DFT code. Its free atoms were relaxed in r²SCAN in VASP, to a largest force of 0.03 eV/Å.", "threshold_in_r²SCAN": {"eV": 8.86, "between_eV": [8.619, 9.093], "found": "as the middle of those two kicks, to within 2.7%", "the_Mo_leaves_just_above_it_as": "MoF", "ratio_to_the_frozen_removal_energy": 1.0}, "the_kicked_atoms": {"about": "In r²SCAN, before the kick. Bonds are judged by distance, up to 1.25 times the covalent radii's sum, but none is counted between a compound's cations, and only one for an H on a non-metal. Bader's charges scatter by about 0.1 e between like atoms.", "kicked_mass_Da": 114.9, "depth_of_the_Mo_under_the_highest_atom_Å": 1.43, "bonds_to_the_rest_Å": {"Mo–Mo": [2.5, 2.68, 2.7, 2.7, 2.75, 2.96, 3.05, 3.12, 3.15, 3.17], "F–Mo": [2.14, 2.31]}, "bonds_within_the_group_Å": {"Mo–F": [2.3]}, "Bader_charges_e": {"the_kicked_Mo": 0.15, "the_whole_group": -0.58, "mean_of_the_atoms_that_hold_it": {"Mo": 0.08}}}, "frozen_removal_energy": {"about": "The energy to take the kicked atoms far away with every atom frozen, theirs and the slab's, as single points on the r²SCAN structure. The slab and the free atoms are each neutral, and each the lowest that a few starting spins led to. The other methods start from r²SCAN's electronic states, and only rVV10 has long-range dispersion. Nothing relaxes, so it's more than a desorption energy.", "eV": {"r²SCAN": 8.88, "r²SCAN+rVV10": 9.33, "PBEsol": 10.28, "RPBE": 7.98}, "the_methods": "agree that it costs energy", "spread_eV": 2.29, "spread_%_of_r²SCAN's": 25.8, "moments_in_r²SCAN_μB": {"free MoF": 5, "the slab that is left": 0.0}}, "trials_in_r²SCAN": [{"kick_eV": 8.619, "outcome": "the Mo turned back", "after_fs": 393, "steps_calculated": 130, "highest_rise_of_the_group's_centre_Å": 4.02, "gained_by_changes_of_spin_state_eV": 0.02, "drift_of_the_total_energy_%_of_the_kick": 0.4}, {"kick_eV": 9.093, "outcome": "MoF leaves", "after_fs": 280, "steps_calculated": 97, "highest_rise_of_the_group's_centre_Å": 4.64, "kinetic_energy_along_the_normal_eV": 0.24, "binding_that_remains_eV": 0.13, "spare_eV": 0.08, "gained_by_changes_of_spin_state_eV": 0.02, "drift_of_the_total_energy_%_of_the_kick": 0.7}, {"kick_eV": 12.73, "outcome": "MoF leaves", "after_fs": 151, "steps_calculated": 69, "highest_rise_of_the_group's_centre_Å": 4.93, "kinetic_energy_along_the_normal_eV": 3.98, "binding_that_remains_eV": 0.1, "spare_eV": 3.86, "gained_by_changes_of_spin_state_eV": 0.01, "drift_of_the_total_energy_%_of_the_kick": 0.2}], "the_slowest_flight_that_left": {"about": "In r²SCAN, after the kick of 9.093 eV. The rise, the kinetic energy and the pull are along the normal, for the centre of mass of the kicked atoms with any ligands that hung on them, less any that have broken away. Their moment is that within the PAW spheres, which hold only part of it.", "columns": ["fs", "rise_Å", "kinetic_energy_eV", "the_cell's_potential_energy_eV", "pull_back_eV_per_Å", "moment_μB"], "rows": [[14.61, 0.55, 7.76, 1.29, 3.61, 0.0], [29.61, 1.06, 5.97, 2.77, 3.32, 1.71], [46.19, 1.55, 4.63, 4.15, 2.24, 2.79], [64.3, 2.03, 3.58, 5.04, 2.22, 3.38], [85.42, 2.5, 2.53, 6.28, 2.07, 3.73], [114.84, 3.04, 1.56, 7.12, 1.53, 3.65], [147.11, 3.5, 0.94, 7.62, 1.17, 3.92], [194.71, 4.01, 0.49, 7.86, 0.68, 3.98], [260.09, 4.52, 0.27, 8.17, 0.28, 4.03]], "hardest_pull_eV_per_Å": 3.68, "at_a_rise_of_Å": 0.81, "as_MoF_comes_clear": {"angle_from_the_normal_deg": 25, "kinetic_energy_of_its_sideways_motion_eV": 0.05, "kinetic_energy_of_its_rotation_and_vibration_eV": 0.61, "kinetic_energy_of_the_slab_eV": 0.42, "largest_move_of_an_atom_of_the_slab_Å": 0.24}}, "tests_of_the_method": {"The frozen removal energy in r²SCAN on a shifted 4×4 mesh": {"eV": 8.88, "difference_eV": 0.0, "difference_%": 0.0}}, "structure": {"about": "In Å, with atoms counted from 0.", "cell": [[10.428, 0.0, 0.0], [-3.792, 8.044, 0.0], [0.0, 0.0, 24.3]], "symbols": ["Mo", "Mo", "Mo", "Mo", "Mo", "Mo", "Mo", "Mo", "Mo", "Mo", "Mo", "Mo", "Mo", "Mo", "Mo", "Mo", "Mo", "Mo", "Mo", "Mo", "Mo", "Mo", "Mo", "Mo", "Mo", "Mo", "Mo", "Mo", "Mo", "Mo", "Mo", "Mo", "Mo", "Mo", "Mo", "Mo", "F", "Mo", "Mo", "Mo", "Mo", "Mo", "Mo", "Mo", "Mo", "Mo", "Mo", "Mo", "Mo", "Mo", "Mo", "Mo", "Mo", "Mo", "Mo", "Mo", "Mo", "Mo", "Mo", "Mo", "Mo", "F", "F"], "positions": [[-0.474, 4.692, 2.0], [0.0, 7.373, 2.0], [1.422, 0.67, 2.0], [1.896, 3.352, 2.0], [2.37, 6.033, 2.0], [4.266, 2.011, 2.0], [4.74, 4.692, 2.0], [5.214, 7.373, 2.0], [6.636, 0.67, 2.0], [7.11, 3.352, 2.0], [-2.844, 6.033, 2.0], [-0.948, 2.011, 2.0], [0.948, 5.362, 4.223], [5.214, 0.0, 4.223], [2.844, 1.341, 4.223], [3.318, 4.022, 4.223], [3.792, 6.703, 4.223], [5.688, 2.681, 4.223], [6.162, 5.362, 4.223], [0.0, 0.0, 4.223], [8.058, 1.341, 4.223], [-1.896, 4.022, 4.223], [-1.422, 6.703, 4.223], [0.474, 2.681, 4.223], [2.372, 6.025, 6.45], [6.635, 0.679, 6.447], [4.266, 2.006, 6.451], [4.744, 4.694, 6.44], [3.802, 6.688, 8.652], [8.07, 1.32, 8.699], [5.685, 2.692, 8.686], [6.161, 5.333, 8.694], [5.252, 7.282, 10.851], [-1.026, 2.175, 10.879], [7.173, 3.26, 10.859], [-2.82, 5.968, 10.731], [-0.335, 0.712, 12.278], [7.112, 3.344, 6.449], [11.375, -2.002, 6.447], [9.006, -0.676, 6.451], [9.484, 2.013, 6.44], [8.542, 4.007, 8.652], [12.81, -1.362, 8.699], [10.425, 0.011, 8.686], [10.901, 2.651, 8.694], [9.991, 4.601, 10.851], [3.714, -0.506, 10.879], [11.913, 0.579, 10.859], [1.92, 3.287, 10.731], [8.06, 8.707, 6.449], [12.323, 3.361, 6.447], [9.954, 4.687, 6.451], [10.432, 7.376, 6.44], [9.49, 9.369, 8.652], [13.758, 4.001, 8.699], [11.373, 5.374, 8.686], [11.849, 8.014, 8.694], [10.939, 9.963, 10.851], [4.662, 4.857, 10.879], [12.861, 5.941, 10.859], [2.868, 8.65, 10.731], [5.353, 3.394, 12.278], [4.405, -1.969, 12.278]], "held_atoms": [0, 1, 2, 3, 4, 5, 6, 7, 8, 9, 10, 11, 12, 13, 14, 15, 16, 17, 18, 19, 20, 21, 22, 23], "kicked_atoms": [32, 36], "direction_of_the_kick": [0, 0, 1], "moves_of_over_0.2_Å_by_the_end_of_the_trial_at_9.093_eV": {"Mo 32": [-0.22, 0.74, 4.65], "F 36": [-1.79, -1.86, 4.62], "Mo 57": [0.15, -0.12, 0.13]}}, "run_times": ["r²SCAN relaxation in VASP (63 atoms): 749 s on 32 vCPUs (AMD EPYC).", "single point in VASP (r²SCAN), 6 runs (61 to 63 atoms): 220 to 1,046 s each on 32 vCPUs (AMD EPYC, Intel Xeon).", "single points of a free atom or molecule in VASP, in several spin states (r²SCAN), 3 runs (2 atoms): 214 to 374 s each on 16 vCPUs (AMD EPYC, Intel Xeon).", "a leg of a r²SCAN trajectory in VASP, 12 runs (63 atoms): 1,221 to 8,841 s each on 32 vCPUs (AMD EPYC, Intel Xeon).", "single points in VASP (r²SCAN, r²SCAN+rVV10, PBEsol, RPBE), 2 runs (61 to 63 atoms): 201 to 306 s each on 32 vCPUs (AMD EPYC).", "single points of a free atom or molecule in VASP, in several spin states (r²SCAN, r²SCAN+rVV10, PBEsol, RPBE) (2 atoms): 412 s on 16 vCPUs (Intel Xeon).", "r²SCAN single point in VASP, with Bader's charges by critic2 (63 atoms): 665 s on 32 vCPUs (AMD EPYC)."]}